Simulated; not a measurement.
{"formula": "C11H9FN2O3", "space_group": "P-1", "property": "electric field gradients and quadrupole couplings", "method": {"name": "r²SCAN+rVV10", "program": "dft", "known_error": "In our tests on 74 crystals, 83 quadrupole couplings of various elements lay typically 10% from the measured ones, and within 25% four times in five, though small ones can be far off."}, "notes": ["The gradients are for atoms at rest. Vzz is the tensor's principal value of largest size. A coupling is the size of eQVzz/h, for the isotope's tabulated quadrupole moment Q (Stone, IAEA, INDC(NDS)-0833, 2021). A site's number counts its element's sites in the structure's order.", "Our tests had no ²H, and no ¹⁴N in a molecule. Where water or a CH₃, NH₃ or NH₄ group turns, a measured coupling is an average, and can be far smaller.", "The remaining notes are on the crystal's structure and ground state.", "In a crystal of molecules, the gap in r²SCAN+rVV10 was typically 35 to 45% narrower than by G₀W₀ in our tests."], "caution": "Some of these results are doubtful; see the notes after them.", "structure": {"cell": {"a": 4.942, "b": 5.751, "c": 17.118, "alpha": 87.26, "beta": 91.31, "gamma": 82.72}, "sites": [["C", "2i", 0.0031, 0.1625, 0.1265], ["C", "2i", 0.0095, 0.3569, 0.6598], ["C", "2i", 0.037, 0.1894, 0.4086], ["C", "2i", 0.0969, 0.5766, 0.8809], ["C", "2i", 0.1667, 0.6415, 0.5677], ["C", "2i", 0.1836, 0.4179, 0.6028], ["C", "2i", 0.1943, 0.4703, 0.3172], ["C", "2i", 0.2166, 0.0942, 0.0686], ["C", "2i", 0.2167, 0.2428, 0.3512], ["C", "2i", 0.3071, 0.5066, 0.8237], ["C", "2i", 0.3877, 0.5292, 0.2587], ["H", "2i", 0.0337, 0.1808, 0.6865], ["H", "2i", 0.0553, 0.0131, 0.4351], ["H", "2i", 0.0712, 0.5278, 0.1259], ["H", "2i", 0.0988, 0.1119, 0.1843], ["H", "2i", 0.1631, 0.9436, 0.8796], ["H", "2i", 0.1848, 0.5263, 0.9395], ["H", "2i", 0.3101, 0.6801, 0.5234], ["H", "2i", 0.3737, 0.1103, 0.3324], ["H", "2i", 0.3987, 0.8356, 0.0161], ["O", "2i", 0.2391, 0.8724, 0.0517], ["O", "2i", 0.3619, 0.234, 0.0404], ["O", "2i", 0.3819, 0.2755, 0.8178], ["N", "2i", 0.4126, 0.7474, 0.2372], ["N", "2i", 0.44, 0.6355, 0.7779], ["F", "2i", 0.3804, 0.2513, 0.5801]], "relaxed_in": "r²SCAN+rVV10", "starting_structure": "a measured one from the Crystallography Open Database"}, "values": {"sites": {"C1": {"Vzz_1e21_V_per_m2": 1.09, "asymmetry": 0.81}, "C2": {"Vzz_1e21_V_per_m2": 2.25, "asymmetry": 0.1}, "C3": {"Vzz_1e21_V_per_m2": 2.98, "asymmetry": 0.1}, "C4": {"Vzz_1e21_V_per_m2": 1.29, "asymmetry": 0.6}, "C5": {"Vzz_1e21_V_per_m2": 2.52, "asymmetry": 0.23}, "C6": {"Vzz_1e21_V_per_m2": -4.42, "asymmetry": 0.85}, "C7": {"Vzz_1e21_V_per_m2": 2.18, "asymmetry": 0.72}, "C8": {"Vzz_1e21_V_per_m2": 4.23, "asymmetry": 0.81}, "C9": {"Vzz_1e21_V_per_m2": 3.0, "asymmetry": 0.2}, "C10": {"Vzz_1e21_V_per_m2": -3.62, "asymmetry": 0.14}, "C11": {"Vzz_1e21_V_per_m2": -2.09, "asymmetry": 0.98}, "H1": {"Vzz_1e21_V_per_m2": 2.85, "asymmetry": 0.06, "isotope": "2H", "quadrupole_coupling_size_MHz": 0.197, "highest_NQR_line_MHz": 0.151}, "H2": {"Vzz_1e21_V_per_m2": 2.9, "asymmetry": 0.06, "isotope": "2H", "quadrupole_coupling_size_MHz": 0.201, "highest_NQR_line_MHz": 0.153}, "H3": {"Vzz_1e21_V_per_m2": 2.71, "asymmetry": 0.04, "isotope": "2H", "quadrupole_coupling_size_MHz": 0.187, "highest_NQR_line_MHz": 0.142}, "H4": {"Vzz_1e21_V_per_m2": 2.62, "asymmetry": 0.04, "isotope": "2H", "quadrupole_coupling_size_MHz": 0.181, "highest_NQR_line_MHz": 0.137}, "H5": {"Vzz_1e21_V_per_m2": 2.75, "asymmetry": 0.05, "isotope": "2H", "quadrupole_coupling_size_MHz": 0.19, "highest_NQR_line_MHz": 0.145}, "H6": {"Vzz_1e21_V_per_m2": 2.63, "asymmetry": 0.05, "isotope": "2H", "quadrupole_coupling_size_MHz": 0.182, "highest_NQR_line_MHz": 0.139}, "H7": {"Vzz_1e21_V_per_m2": 2.85, "asymmetry": 0.07, "isotope": "2H", "quadrupole_coupling_size_MHz": 0.197, "highest_NQR_line_MHz": 0.151}, "H8": {"Vzz_1e21_V_per_m2": 2.81, "asymmetry": 0.06, "isotope": "2H", "quadrupole_coupling_size_MHz": 0.194, "highest_NQR_line_MHz": 0.149}, "H9": {"Vzz_1e21_V_per_m2": 2.22, "asymmetry": 0.16, "isotope": "2H", "quadrupole_coupling_size_MHz": 0.154, "highest_NQR_line_MHz": 0.121}, "O1": {"Vzz_1e21_V_per_m2": 12.3, "asymmetry": 0.2, "isotope": "17O", "quadrupole_coupling_size_MHz": 7.62, "highest_NQR_line_MHz": 2.27}, "O2": {"Vzz_1e21_V_per_m2": -13.0, "asymmetry": 0.36, "isotope": "17O", "quadrupole_coupling_size_MHz": 8.07, "highest_NQR_line_MHz": 2.36}, "O3": {"Vzz_1e21_V_per_m2": 16.7, "asymmetry": 0.24, "isotope": "17O", "quadrupole_coupling_size_MHz": 10.4, "highest_NQR_line_MHz": 3.07}, "N1": {"Vzz_1e21_V_per_m2": 12.1, "asymmetry": 0.67, "Vzz_axis": "at 64° to its shortest bond (to C)", "isotope": "14N", "quadrupole_coupling_size_MHz": 5.97, "highest_NQR_line_MHz": 5.48}, "N2": {"Vzz_1e21_V_per_m2": -7.81, "asymmetry": 0.13, "Vzz_axis": "at 47° to its shortest bond (to C)", "isotope": "14N", "quadrupole_coupling_size_MHz": 3.86, "highest_NQR_line_MHz": 3.02}, "F": {"Vzz_1e21_V_per_m2": 27.4, "asymmetry": 0.17}}}, "ground_state": {"method": "r²SCAN+rVV10", "program": "dft", "energy_above_hull_meV_per_atom": 295, "magnetic_order": "none"}, "notes_on_the_results": {"notes": ["By Löwdin's projections, N1's p orbital along the axis of Vzz holds 0.84 electrons, and the two across it 1.40 each on average; N2's p orbital along the axis of Vzz holds 1.58 electrons, and the two across it 1.17 each on average. These counts move charge from anions to cations, so they compare only between sites with like neighbours, and to about 0.03 electron. In our tests such counts followed large changes of a gradient, but not always those of about 10%.", "Where the asymmetry is near 1, Vzz's sign and axis say little.", "The remaining notes are on the crystal's structure and ground state.", "Its volume ends 9% smaller than in the measured structure from which it began. The calculation leaves out thermal and zero-point expansion."]}, "run_times": {"this_property": ["r²SCAN+rVV10 single point with electric field gradients (52 atoms, 98 k-points): 25 s on 16 vCPUs (AMD EPYC).", "r²SCAN+rVV10 single point (52 atoms, 98 k-points): 64 s on 16 vCPUs (Intel Xeon).", "Together these used 24 vCPU-minutes."]}}